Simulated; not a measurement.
{"formula": "K2MnI5", "space_group": "I4mm", "property": "magnetic ground state among collinear orders", "method": {"name": "r²SCAN+U+rVV10 (U = 1.7 eV on Mn)", "program": "dft", "known_error": "On oxides and halides with a U in our tests, it told rightly whether a magnet has a net moment or is an antiferromagnet in 158 of 184, missed measured ordered moments by 0.3 μB on average, and gave an order to 10 of 11 that really have none. Its competing phases and elements may have used any of our builds. Put on one zero, their energies agreed within 0.13 meV per atom in nine of ten, but about one magnetic run in fifty ended in another state."}, "notes": ["The moments are spins alone, and a site's is that within a sphere whose radius is about 0.4 of its atom's shortest bond.", "A label such as I1 counts that element's sites, in the structure's order.", "The values with spin–orbit coupling rest on a further run, with no atom moved and the spins started along c. All the others leave it out.", "The polarisation is averaged over about 0.1 eV."], "caution": "Some of these results are doubtful; see the notes after them.", "structure": {"cell": {"a": 8.542, "c": 9.141}, "sites": [["K", "4b", 0, 0.5, 0], ["Mn", "2a", 0, 0, 0.2027], ["I", "2a", 0, 0, 0.9069], ["I", "8c", 0.224, 0.224, 0.2535]], "relaxed_in": "r²SCAN+U+rVV10 (U = 1.7 eV on Mn)", "starting_structure": "a calculated one from the Alexandria database"}, "values": {"magnetic_order": "ferromagnetic", "kind_of_order_is_decided_in_this_method": true, "net_moment_μB_per_formula_unit": 4.0, "magnetisation_T": 0.14, "site_moments_μB": {"Mn": 4.28, "I1": -0.11, "I2": -0.07}, "spin_polarisation_at_fermi_level_percent": 100, "whole_band_gap_of_the_insulating_spin_eV": 3.09, "with_spin_orbit": {"sizes_of_spin_moments_μB": {"Mn": 4.29}, "net_spin_moment_μB_per_formula_unit": 4.05}, "without_it_on_the_same_k_points": {"sizes_of_spin_moments_μB": {"Mn": 4.29}, "net_spin_moment_μB_per_formula_unit": 4.0}, "list_of_orders": [{"order": "parallel spins", "energy_meV_per_magnetic_atom": 0}, {"order": "spins opposed in 1/4 of the Mn–Mn pairs at 7.57 Å", "energy_meV_per_magnetic_atom": 10.6}, {"order": "spins opposed in half of the Mn–Mn pairs at 7.57 Å", "energy_meV_per_magnetic_atom": 30}, {"order": "spins opposed in all of the Mn–Mn pairs at 7.57 Å", "energy_meV_per_magnetic_atom": 52}]}, "ground_state": {"method": "r²SCAN+U+rVV10", "program": "dft", "energy_above_hull_meV_per_atom": 105}, "notes_on_the_results": {"notes": ["By their coarse meshes of k-points, the list's energies can be several meV off.", "This is the lowest state found from four collinear starts. The list's distances and energies, per Mn, are from rougher runs with fewer k-points, on the structure relaxed from parallel spins. With the two compared states relaxed and with the full k-points, the best other state of short period (spins opposed in half of the pairs at 7.57 Å) lies 24 meV per Mn higher. An order that turns over less often, as with two layers up and two down, or unevenly, as with one spin in four, lies closer to parallel spins, at +10.2 meV per Mn with the full k-points, but isn't counted as the best other state.", "The Mn ions lie on a symmetry axis and, by a rough count from the net moment, may have their d level partly filled, and no run started from a Jahn–Teller distortion that alternates from ion to ion. So r²SCAN+U+rVV10 could have missed a gap that needs such a distortion, or an order of the orbitals or charges.", "The electrons with a U may settle in several states, and this is the lowest that a search found in this cell.", "It is a half-metal, with its gap in the minority spin.", "The crystal comes out as a metal with its U, which suits insulators: a U favours moments, and an order of charges or orbitals that would open a gap can be missed."]}}